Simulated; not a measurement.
{"formula": "Sc3HfFe8", "space_group": "R3m", "property": "magnetic moments under pressure", "method": {"name": "r²SCAN, from cells of slightly less and more volume with the shape and atoms relaxed, at 0 K", "program": "dft", "known_error": "In our tests of r²SCAN on three strongly magnetic metals, the net moment's fall with pressure was within 12% of the measured one in two of them, but three times too small in YFe₂, and in 29 crystals whose d ln m/d ln V was 1 or more, another meta-GGA found no magnetic order in half, and typically differed by a factor of two in the rest."}, "notes": ["The values leave out spin–orbit coupling.", "The remaining notes are on the crystal's structure and ground state.", "r²SCAN can give a metal moments that are too large, or that the real one lacks, and can choose the wrong order."], "values": {"log_moment_slope_with_log_volume": 0.9, "hydrostatic_bulk_modulus_GPa": 135}, "structure": {"cell": {"a": 4.974, "c": 24.364}, "sites": [["Sc", "3a", 0, 0, 0], ["Sc", "3a", 0, 0, 0.1244], ["Sc", "3a", 0, 0, 0.4985], ["Hf", "3a", 0, 0, 0.6241], ["Fe", "3a", 0, 0, 0.3118], ["Fe", "3a", 0, 0, 0.8117], ["Fe", "9b", 0.1661, 0.8339, 0.8956], ["Fe", "9b", 0.1671, 0.8329, 0.3945]], "relaxed_in": "r²SCAN", "starting_structure": "a calculated one from the Alexandria database"}, "ground_state": {"method": "r²SCAN", "program": "dft", "energy_above_hull_meV_per_atom": 0, "magnetic_order": "ferrimagnetic"}, "notes_on_the_results": {"notes": ["With 2% less and more volume (steps of 0.02 in ln V), and the shape and atoms relaxed, in the same magnetic order, the pressure changes by +2.84 and −2.57 GPa, which is a bulk modulus of 135 GPa. Each 1% of volume changes a by 0.34% and c by 0.33%.", "The integral of the spin density's size, which is 2.16 μB per atom, changes by −1.81% when squeezed and by +1.79% when stretched, so d ln m/d ln V is 0.90. The net moment changes by −0.075 and +0.096 μB per formula unit."]}, "run_times": {"this_property": ["r²SCAN relaxation in a fixed cell, 5 runs (12 atoms, 500 k-points, spin-polarised): from 23 s (1 step) to 47 s (3 steps) on 16 vCPUs, summing to 2.8 min."]}}